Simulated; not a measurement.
{"formula": "AgCrIO6", "space_group": "P-31c", "property": "Bader charges", "method": {"name": "r²SCAN, with Bader's analysis of the density", "program": "our DFT code", "known_error": "In our tests on over 100 crystals, our DFT code's and VASP's mean charges of an element differed by 0.01 e in the median, and by about 0.3 e at most, in perchlorates, where our DFT code's match a calculation with all the electrons."}, "notes": ["A Bader charge is not an oxidation state: in a salt it's usually smaller, and in an alloy it also counts how the atoms share the space.", "Our own script averages the atoms' charges, and gives any maximum of the density on a bond between two like atoms of a non-metal or metalloid to those atoms.", "Electrons between the atoms, as in an electride, count as an atom's unless the density has a maximum there.", "The values leave out spin–orbit coupling.", "The remaining notes are on the crystal's structure and ground state.", "Without a U, r²SCAN can turn an insulating oxide or halide with moments into a metal.", "r²SCAN can give a metal moments that are too large, or that the real one lacks, and can choose the wrong order."], "caution": "The crystal's structure or ground state is in some doubt; see the notes after the results.", "values": {"mean_charges_e": {"Ag": 0.99, "Cr": 1.98, "I": 3.54, "O": -1.08}, "mean_basin_volumes_Å3": {"Ag": 16.6, "Cr": 7.2, "I": 8.8, "O": 13.0}}, "structure": {"cell": {"a": 5.088, "c": 9.877}, "sites": [["Ag", "2b", 0, 0, 0], ["Cr", "2c", "1/3", "2/3", 0.25], ["I", "2d", "2/3", "1/3", 0.25], ["O", "12i", 0.0057, 0.3799, 0.6424]], "relaxed_in": "r²SCAN", "starting_structure": "a calculated one from the Alexandria database"}, "ground_state": {"method": "r²SCAN", "program": "our DFT code", "energy_above_hull_meV_per_atom": 66, "magnetic_order": "ferromagnetic"}, "notes_on_the_results": {"notes": ["The remaining notes are on the crystal's structure and ground state.", "A distortion to a lower symmetry strains the crystal by up to 2.1% and shifts atoms by up to 0.10 Å, which is averaged out in the structure that is given."]}, "run_times": {"this_property": ["Our DFT code, r²SCAN single point with Bader charges (18 atoms, 432 k-points, spin-polarised): 82 s on 16 vCPUs (Intel Xeon)."]}}